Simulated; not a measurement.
{"formula": "RbK3Au2Bi2", "space_group": "Pm", "property": "band gap", "method": {"name": "HSE06, without phonons or spin–orbit coupling, but for the values that name the coupling", "program": "dft", "known_error": "In our tests on 56 compounds of Tl, Pb or Bi, HSE06 without spin–orbit coupling missed the measured gap by 0.5 eV on average, and was usually too wide."}, "notes": ["The change that spin–orbit coupling makes to the gap is from HSE06 made self-consistent with it.", "In our tests on 16 gaps under 4 eV, HSE06 with the coupling was 0.2 eV narrower than measured on average, and it can be 1 eV narrower in an ionic crystal.", "Coordinates of k are in the reciprocal axes of the conventional cell."], "structure": {"cell": {"a": 6.467, "b": 6.666, "c": 6.852, "beta": 107.37}, "sites": [["Rb", "1a", 0, 0, 0], ["K", "1a", 0.3486, 0, 0.6732], ["K", "1b", 0.6631, 0.5, 0.6196], ["K", "1b", 1.0147, 0.5, 0.2912], ["Au", "2c", 0.5136, 0.2555, 0.1447], ["Bi", "1a", 0.7695, 0, 0.4291], ["Bi", "1b", 0.2392, 0.5, 0.8603]], "relaxed_in": "r²SCAN+rVV10", "starting_structure": "a calculated one from the Open Quantum Materials Database"}, "values": {"band_gap_eV": 1.41, "gap_type": "indirect", "valence_top_at": "zone-boundary point k = (0.5, 0, −0.5)", "conduction_bottom_at": "Γ", "least_direct_gap_eV": 1.5, "least_direct_gap_at": "Γ", "band_gap_with_spin_orbit_eV": 1.18, "least_direct_gap_with_spin_orbit_eV": 1.45}, "ground_state": {"method": "r²SCAN+rVV10", "program": "dft", "energy_above_hull_meV_per_atom": 3, "band_gap_eV": 1.16, "band_gap_with_spin_orbit_eV": 0.99, "magnetic_order": "none"}, "run_times": {"this_property": ["HSE06 single point with band energies, 2 runs (8 atoms): 23 s (20 k-points, bands at 3 k-points) and 25 s (48 k-points, bands at 7 k-points) on 16 vCPUs (Intel Xeon).", "HSE06+SOC single point with band energies (8 atoms, 20 k-points, bands at 3 k-points): 1.7 min on 16 vCPUs (Intel Xeon).", "Together these used 40 vCPU-minutes."]}}